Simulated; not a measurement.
{"formula": "Ca2Si", "space_group": "Pnma", "property": "orbital make-up of the electronic states", "method": {"name": "r²SCAN, with Löwdin's projections of the states", "program": "our DFT code", "known_error": "In our tests on 61 crystals, our DFT code and VASP agreed within 0.05 eV on a centre and 1 point on a share nine times in ten, but another choice of orbitals often changes a share by 10 to 60% of itself, and typically moves a centre by 0.1 eV, or by 0.3 for an early metal's d and 0.7 for a metal's p."}, "notes": ["Our DFT code projects the states on free atoms' orbitals, made orthogonal by Löwdin's method, and our own script averages over energy, so counts and shares are approximate.", "A shell's centre is the mean energy of the middle 80% of its filled states, over all its element's atoms, and its marks are the means around their 10% and 90% points. Its count includes its share of the bonds, so a formally empty shell has one too.", "Energies are from the valence-band top, and states are counted down to −17 eV. A shell may have gaps between its marks, so its centre is a mean and needn't be a level. Weight in a distant band can pull a mark far out, and the centre too.", "The shares of the highest filled and the lowest empty state are means over any states that are degenerate with them. Those within 0.3 eV can differ, since a flatter band nearby can outweigh that state.", "The rest of the states lies in shells that aren't named, such as most elements' outer s, or in no orbital, as between the atoms. Most metals' empty p shells aren't projected on, so their neighbours' counts and shares take in part of that weight.", "The empty d shell of Ca is projected on for the shares, and not for the counts.", "The d shell of Ca is wide enough to take in part of the neighbours' states, so its weight in the filled states can be too high."], "structure": {"cell": {"a": 7.617, "b": 4.815, "c": 9.011}, "sites": [["Ca", "4c", 0.0192, 0.25, 0.1776], ["Ca", "4c", 0.1538, 0.25, 0.575], ["Si", "4c", 0.2533, 0.25, 0.8957]], "relaxed_in": "r²SCAN", "starting_structure": "a calculated one from the Materials Project"}, "values": {"filled_shells": {"Si 3p": {"electrons_per_atom": 4.4, "centre_eV": -1.2, "lower_mark_eV": -2.4, "upper_mark_eV": -0.5}}, "shares_within_0.3_eV_of_the_valence_band_top_percent": {"Si 3p": 64, "Ca 3d": 32, "the rest": 4}, "shares_within_0.3_eV_of_the_conduction_band_bottom_percent": {"Ca 3d": 75, "Si 3p": 5, "the rest": 20}, "shares_of_the_highest_filled_state_percent": {"Si 3p": 64, "Ca 3d": 34, "the rest": 2}, "shares_of_the_lowest_empty_state_percent": {"Ca 3d": 78, "Si 3p": 1, "the rest": 21}}, "ground_state": {"method": "r²SCAN", "program": "our DFT code", "energy_above_hull_meV_per_atom": 0, "magnetic_order": "none"}, "notes_on_the_results": {"notes": ["The remaining notes are on the crystal's structure and ground state.", "At its size, the gap in r²SCAN is typically 20 to 40% too narrow, by our tests, and can be under half the real one."]}, "run_times": {"this_property": ["Our DFT code, r²SCAN single point with density of states, 2 runs (12 atoms, 96 k-points, 576-point k-mesh for the density of states): 13 to 17 s each on 16 vCPUs (AMD EPYC).", "Of these, the runs added for the analysis of the shells used 3.5 vCPU-minutes.", "Of these, the runs added for the analysis of the band edges used 4.5 vCPU-minutes."]}}